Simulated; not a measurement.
{"formula": "Na4OBr2", "space_group": "I4/mmm", "property": "effective masses", "method": {"name": "r²SCAN without spin–orbit coupling or phonons, as the bare bands' conductivity masses, averaged over each edge's carriers at 300 K", "program": "The DFT code and BoltzTraP2 26.3.1", "known_error": "We have no test on bands as narrow as its holes', whose masses depend strongly on the functional, and whose real carriers often hop as small polarons, while in our tests the electrons' masses of 12 semiconductors were 8% off HSE06's."}, "notes": ["A carrier's mass is the harmonic mean over directions.", "The distance to the next band is the least at one k-point, among the states within 0.1 eV of the edge.", "Values are capped at 50 mₑ. A heavier mass is only rough, and the interpolation's noise can make it far too light.", "The remaining notes are on the crystal's structure and ground state.", "The gap in r²SCAN is typically 20 to 30% too narrow, by our tests."], "structure": {"cell": {"a": 4.484, "c": 14.853}, "sites": [["Na", "4c", 0, 0.5, 0], ["Na", "4e", 0, 0, 0.1521], ["O", "2a", 0, 0, 0], ["Br", "4e", 0, 0, 0.3495]], "relaxed_in": "r²SCAN", "starting_structure": "a measured one from the Crystallography Open Database"}, "values": {"electron_mass_mₑ": 0.35, "electron_masses_by_direction_mₑ": {"in the ab plane": 0.34, "along c": 0.35}, "electron_density_of_states_mass_mₑ": 0.34, "effective_density_of_conduction_states_at_300_K_per_cm3": 5e+18, "conduction_bottom_at": "Γ", "distance_to_the_next_conduction_band_eV": 2.34, "hole_mass_mₑ": 5.8, "hole_masses_by_direction_mₑ": {"in the ab plane": 3.9, "along c": "over 50"}, "hole_density_of_states_mass_mₑ": 12, "effective_density_of_valence_states_at_300_K_per_cm3": 9.9e+20, "valence_top_at": "Γ", "distance_to_the_next_valence_band_eV": 0.0}, "ground_state": {"method": "r²SCAN", "program": "dft", "energy_above_hull_meV_per_atom": 1, "magnetic_order": "none"}, "notes_on_the_results": {"notes": ["Holes, whose edge lies at Γ: 3.93 mₑ in the ab plane and 120 along c, with a harmonic mean of 5.80. Their density-of-states mass, with all bands and valleys, is 11.6 mₑ. Two bands meet at the edge."]}, "run_times": {"this_property": ["r²SCAN single point with band energies, 4 runs (7 atoms, 75 k-points): from 6 s (bands at 23 k-points) to 12 s (bands at 107 k-points) on 4 vCPUs (AMD EPYC), summing to 37 s.", "r²SCAN single point with band energies, 2 runs (7 atoms, 75 k-points, bands at 320 k-points): 6 s each on 16 vCPUs (AMD EPYC).", "BoltzTraP2, band interpolation and Boltzmann transport (7 atoms, 4 bands, 324 irreducible k-points): 16 s on 4 vCPUs (AMD EPYC).", "Together these used 6.7 vCPU-minutes."]}}